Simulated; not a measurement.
{"step": "BCl* → B* + Cl*", "face": "Co(0001)", "about": "Part of a network of reactions for the thermal atomic layer deposition of Co on itself. The slab was cut from the crystal at rev-vdW-DF2's lattice (a = 2.478, c = 4.003 Å), and is 6.0 Å thick, with its lowest 50% of atoms held. It's a magnet in rev-vdW-DF2, with up to 1.7 μB on an atom, and the learned potentials that proposed its structures take no spin. In rev-vdW-DF2's tests of this slab with Cl, CO and an adatom, a finer k-mesh than the energies' moved an energy of adsorption by up to 0.02 eV (1.2%), a wider cell (where the site was the same) by 0.01 eV (0.7%), and more held layers by 0.02 eV (0.9%), where the percentages are of those energies' mean size. r²SCAN+rVV10 makes the clean slab a stronger magnet than rev-vdW-DF2 does (1.80 μB an atom against 1.67), and can stand apart on it: counted from CH₄ and H₂, it puts a C atom 0.67 eV higher, against at most 0.13 on the pure metals without spin.", "method": "Plane-wave PAW DFT in our DFT code. rev-vdW-DF2 made the structures and vibrations, from starts that learned potentials proposed, and r²SCAN+rVV10, optB88-vdW and RPBE are single points on those structures. optB88-vdW is close kin to rev-vdW-DF2, so their agreement shows little, and RPBE has no dispersion, so it binds large fragments too weakly. A star marks what is adsorbed. Each fragment is alone in its cell on a clean face, where a film that grows is crowded and rough. Energies are electronic, with no zero-point energy unless they say so. The slab is Co64, with its lowest 32 atoms held, in a cell of 0.85 nm² by 22.5 Å, with a dipole correction. Its k-mesh is 2×2 shifted for structures and 3×3 shifted for energies, which are extrapolated from a Gaussian smearing of 0.2 eV. Each energy had a search for lower electronic states. rev-vdW-DF2's also tested for a magnet, and the other methods have spin only where it found one. Wavenumbers are with the slab held still, so by the reduced mass the stretch of a bond to one of its atoms is too low, by up to about half where that atom is much the lighter. Reactants and products are each at their lowest found, and apart, from runs that aren't among those timed here. Atoms count as bonded within 1.22 times the sum of their covalent radii plus 0.1 Å, and hollows of different stacking aren't told apart.", "search": "The learned potential PET-MAD began 18 scans and 40 guesses with the bonds half made, and refined the lowest, which it also tried at 24 other places. Another learned potential climbed from 32 copies of the lowest tops. DFT tried 4 of the lowest paths, and a lower one may exist. Moves between sites and conformers are taken to be faster than the step. One calculator jumped between all these structures, which is the likely cause of any warning on its trajectory's energy.", "known_errors": ["Against 15 barriers of small molecules on Ru, Rh, Ir and NiAl, derived from measurements (three are those of functionals that match molecular beams, one of them RPBE), the mean absolute error was 0.41 eV (46% of the mean size) in rev-vdW-DF2, 0.50 (55%) in r²SCAN+rVV10, 0.35 (39%) in optB88-vdW and 0.16 (18%) in RPBE. On average rev-vdW-DF2 put the 7 from the gas 0.56 eV (77%) too low, the 5 splittings on the surface 0.29 eV (31%) too low and the 3 recombinations 0.28 eV (22%) too high. In rev-vdW-DF2, 29 differences between them of over 0.2 eV (0.87 on average) were 58% off, and 86% had the right sign. So rev-vdW-DF2 missed our pass mark (0.2 eV and 25%, with differences under 50% off and 85% right in sign). RPBE met it. Trends between faces are barely tested. No measured case had a halogen, a precursor or a large ligand, or was on Mo or a silicide.", "A random 162 steps were searched again on PET-MAD alone, about three times as hard and from another seed. In rev-vdW-DF2 its top was over 0.1 eV lower (about 14% of a typical barrier) in 24, and that much higher in 11. Only 10 of the lower ones were converged saddles that lead to the products, and those were at most 0.5 eV lower.", "As a test of the program alone, VASP made r²SCAN+rVV10 single points on the same structures for 1099 steps of smaller fragments without spin. Its barriers differed from our DFT code's by a mean 0.004 eV (0.6% of their mean size), and by at most 0.03."], "outcome": "The top is a saddle that was converged on DFT's forces, with a negative curvature along its mode. DFT relaxations from its two sides gave the structures before and after it. Those could stop at 0.05 eV/Å, so either may be a shelf and no true minimum.", "top_above_the_reactants_eV": {"rev-vdW-DF2": 0.96, "r²SCAN+rVV10": 0.94, "optB88-vdW": 1.01, "RPBE": 1.29, "range": "0.35 eV, 33% of their mean size (0.07 eV without RPBE)"}, "reaction_energy_eV": {"rev-vdW-DF2": 0.21, "r²SCAN+rVV10": 0.17, "optB88-vdW": 0.25, "RPBE": 0.59, "range": "0.42 eV, 138% of their mean size (0.08 eV without RPBE)", "signs": "agree"}, "rates": {"about": "By transition-state theory, at kT/h over the highest in free energy of the top and the two sides, with no tunnelling, diffusion or count of equivalent paths. Where two fragments meet, a constant is per site, and is to be multiplied by both coverages. The adsorbate's atoms vibrate harmonically on a rigid slab, with imaginary modes and those under 50 cm⁻¹ raised to that, which understates the entropy of what is loosely bound.", "°C": [200, 300, 400], "forward": {"rev-vdW-DF2_zero_point_change_to_the_top_eV": -0.02, "rev-vdW-DF2_prefactor_over_the_top_at_300_°C_per_s": "1.5e+12", "log10_rate_constant_per_s": {"rev-vdW-DF2": [2.1, 3.9, 5.1], "r²SCAN+rVV10": [2.4, 4.1, 5.3], "optB88-vdW": [1.6, 3.5, 4.8], "RPBE": [-1.4, 1.0, 2.7], "range": [3.8, 3.1, 2.6], "range_without_RPBE": [0.8, 0.6, 0.5]}}, "backward": {"rev-vdW-DF2_zero_point_change_to_the_top_eV": -0.02, "rev-vdW-DF2_prefactor_over_the_top_at_300_°C_per_s": "6.6e+12", "log10_rate_constant_per_s": {"rev-vdW-DF2": [5.0, 6.4, 7.4], "r²SCAN+rVV10": [4.8, 6.3, 7.3], "optB88-vdW": [5.0, 6.4, 7.3], "RPBE": [5.5, 6.8, 7.7], "range": [0.7, 0.5, 0.4], "range_without_RPBE": [0.2, 0.1, 0.1]}}}, "in_rev-vdW-DF2": {"apart": {"BCl*": "B to 3 Co", "B*": "B to 3 Co", "Cl*": "Cl to 3 Co"}, "along_the_path": {"before": {"eV_against_the_top_on_the_structures_mesh": -0.92, "parting_B1–Cl2_Å": 1.74, "bonded": "B to 3 Co"}, "top": {"eV_against_the_top_on_the_structures_mesh": 0.0, "parting_B1–Cl2_Å": 2.23, "bonded": "B to 3 Co; Cl to 2 Co"}, "after": {"eV_against_the_top_on_the_structures_mesh": -0.49, "parting_B1–Cl2_Å": 3.43, "bonded": "B to 4 Co; Cl to 3 Co"}}, "at_the_top": {"bonds_to_the_slab_Å": {"B1–Co(s)": [1.87, 1.92, 1.93], "Cl2–Co(s)": [2.38, 2.46]}, "own_bonds_Å": {"B1–Cl2": 2.23}, "bader_charge_e": -0.39, "bader_charges_e": {"B1": 0.07, "Cl2": -0.46}, "work_function_eV": {"clean": 5.21, "with_it": 5.19}, "d_band_centre_of_the_bonded_atoms_when_clean_eV": -1.39, "moment_of_the_cell_μB": {"clean": 106.89, "with_it": 105.26}, "largest_move_of_a_slab_atom_Å": 0.11, "wavenumbers_cm-1": "168i 78 193 302 404 516", "structure_Å": "B1 0.00 0.00 1.18; Cl2 -1.01 1.77 2.09; Co(s) -1.21 -0.78 -0.01; Co(s) 1.38 -0.71 0.07; Co(s) 0.14 1.53 0.01; Co(s) -2.39 1.43 0.07"}}, "run_times": ["a search for a fragment's poses with the learned potential PET-MAD (66 atoms): 121 s on 16 vCPUs (AMD EPYC).", "a search for a step's saddles with the learned potential PET-MAD (66 atoms): 289 s on 16 vCPUs (Intel Xeon).", "rev-vdW-DF2 search for a saddle and its ends in our DFT code, with the learned potential PET-MAD choosing the steps, 2 runs (66 atoms): 564 to 1,767 s each on 16 vCPUs (AMD EPYC, Intel Xeon).", "rev-vdW-DF2 relaxation of a slab in our DFT code (64 atoms): 82 s on 16 vCPUs (Intel Xeon).", "rev-vdW-DF2 single point on a slab in our DFT code, with a search for lower electronic states, 3 runs (64 to 66 atoms): 138 to 294 s each on 16 vCPUs (AMD EPYC, Intel Xeon).", "r²SCAN+rVV10 single point on a slab in our DFT code, with a search for lower electronic states, 2 runs (64 to 66 atoms): 241 to 254 s each on 16 vCPUs (AMD EPYC).", "optB88-vdW single point on a slab in our DFT code, with a search for lower electronic states, 2 runs (64 to 66 atoms): 159 to 277 s each on 16 vCPUs (AMD EPYC, Intel Xeon).", "RPBE single point on a slab in our DFT code, with a search for lower electronic states, 2 runs (64 to 66 atoms): 114 to 124 s each on 16 vCPUs (AMD EPYC).", "searches for saddles and their ends with a learned potential, and not DFT (66 atoms): 11 s on one shared H100.", "rev-vdW-DF2 force constants of an adsorbate by finite differences in our DFT code (66 atoms): 289 s on 16 vCPUs (AMD EPYC)."]}